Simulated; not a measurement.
{"formula": "SnMoO4", "space_group": "I4_1md", "property": "lattice thermal conductivity", "of": {"temperature_K": 300}, "method": {"name": "the phonons' Boltzmann equation with three-phonon, four-phonon and isotope scattering but none by electrons or spins, and wave-like tunnelling between branches, on forces from r²SCAN", "program": "The DFT code, phono3py 4.13 and FourPhonon 1.3, with our own scripts for the force constants", "known_error": "In our test on six metals, against the lattice's part in published calculations that have the electrons' scattering, three came within 15% and three were about 2 to 4 times too high, and four carbides and nitrides that we checked for their high values were 4 to 9 times too high."}, "notes": ["The crystal is taken as perfectly ordered, and any mixing of its elements on one kind of site, as in a solid solution, would usually lower the conductivity, and greatly if their masses differ widely.", "The conductivity is a mean over directions, for the perfect lattice as it is at 0 K, whether or not that survives to this temperature.", "The force constants were fitted to the forces in 118 randomly displaced supercells, without the long-range forces of Born charges, which need a gap.", "The forces are those of the ferromagnetic state that was calculated, at 0 K. Heat that the spins carry is left out, and so is their scattering of phonons. That scattering would lower the lattice's part, above all where the spins are disordered.", "In r²SCAN the crystal has no gap, or one of under 0.1 eV. Heat that electrons carry, which is most of a good metal's, is left out, and so is their scattering of phonons. In our test, InAs, InSb and black phosphorus, whose calculated gaps are under 0.1 eV, came within 13% of their measured conductivities. Cu, TiC and θ-TaN came within 15% of the lattice's part in published calculations that have that scattering, but W was 4 times as high. Al was about 2 to 3.5 times as high as published even without it. TiN, HfN, TaC and NbC, which were checked for their high values, were 4 to 9 times as high as published lattice parts.", "The strongest bonds set the cubic forces' share, which says little of a loosely held atom.", "The carriers' medians are weighted by the heat that each mode carries, and that of the free path needn't be the product of the other two. These medians follow whichever modes still carry the heat, so more scattering can raise them.", "Branches are counted from the lowest at each wavevector.", "The phonons' mesh has 686 wavevectors, and a listed mode's share of the heat is that of all its equivalent wavevectors together. The modes nearest Γ also stand for the longer waves that the mesh misses, so their shares, and those of the lowest frequencies, depend on the mesh.", "Tunnelling between branches is in the conductivity, and is left out of the shares of the heat and of the medians.", "The grains' walls are taken to scatter every phonon. The values by axis within one grain have the bulk crystal's tunnelling.", "An element's sites are numbered in the order in which the structure lists them.", "The heat capacity and the diffusivity too are the vibrations' alone.", "The supercells' electrons are smeared by 0.2 eV, which weakens any anomaly that comes from the Fermi surface.", "Wavevectors q are in the reciprocal axes of the conventional cell.", "The values leave out spin–orbit coupling.", "The remaining notes are on the crystal's structure and ground state.", "Without a U, r²SCAN can turn an insulating oxide or halide with moments into a metal.", "r²SCAN can give a metal moments that are too large, or that the real one lacks, and can choose the wrong order."], "values": {"conductivity_W_per_m_K": 27, "conductivity_by_axis_W_per_m_K": {"a": 25, "b": 25, "c": 31}, "isotopically_pure_conductivity_W_per_m_K": 28, "conductivity_in_100_nm_grains_W_per_m_K": 14, "conductivity_by_axis_within_one_100_nm_grain_W_per_m_K": {"a": 13, "b": 13, "c": 16}, "frequency_below_which_heat_is_carried_in_100_nm_grains_cm-1": {"50%": 119, "90%": 242}, "percent_of_heat_by_the_lowest_three_branches_in_100_nm_grains": 59, "lattice_thermal_diffusivity_mm2_per_s": 10, "isochoric_heat_capacity_MJ_per_m3_K": 2.67, "heat_carriers": {"median_free_path_nm": 84, "median_speed_km_per_s": 3.8, "median_lifetime_ps": 21, "percent_of_heat_capacity_that_carries_half_the_heat": 1.5}, "frequency_below_which_heat_is_carried_cm-1": {"50%": 90, "90%": 199}, "percent_of_heat_by_frequency_cm-1": {"0 to 25": 2, "25 to 50": 15, "50 to 75": 22, "75 to 100": 21, "100 to 125": 13, "125 to 150": 6, "150 to 175": 6, "175 to 200": 5, "200 to 225": 3, "225 to 250": 2, "over 250": 5}, "percent_of_heat_by_branch": {"1": 32, "2": 23, "3": 20, "4": 2, "5": 6, "6": 3, "7 to 36": 13}, "modes_that_carry_the_most_heat": [{"branch": 3, "at": "q = (0, 0, 1/7)", "equivalent_wavevectors": 2, "frequency_cm-1": 61, "speed_km_per_s": 8.1, "lifetime_ps": 90, "percent_of_heat": 3.6}, {"branch": 3, "at": "q = (1/7, 0, 1/7)", "equivalent_wavevectors": 8, "frequency_cm-1": 80, "speed_km_per_s": 7.5, "lifetime_ps": 30, "percent_of_heat": 3.4}, {"branch": 2, "at": "q = (1/7, 0, 0)", "equivalent_wavevectors": 4, "frequency_cm-1": 28, "speed_km_per_s": 3.8, "lifetime_ps": 160, "percent_of_heat": 2.8}, {"branch": 3, "at": "q = (1/7, 1/7, 1/7)", "equivalent_wavevectors": 8, "frequency_cm-1": 90, "speed_km_per_s": 7.1, "lifetime_ps": 30, "percent_of_heat": 2.7}, {"branch": 3, "at": "q = (1/7, 0, 0)", "equivalent_wavevectors": 4, "frequency_cm-1": 59, "speed_km_per_s": 8.0, "lifetime_ps": 34, "percent_of_heat": 2.5}, {"branch": 2, "at": "q = (1/7, 0, 1/7)", "equivalent_wavevectors": 8, "frequency_cm-1": 47, "speed_km_per_s": 4.4, "lifetime_ps": 60, "percent_of_heat": 2.4}, {"branch": 1, "at": "q = (1/7, 0, 1/7)", "equivalent_wavevectors": 8, "frequency_cm-1": 34, "speed_km_per_s": 3.5, "lifetime_ps": 93, "percent_of_heat": 2.4}, {"branch": 1, "at": "q = (1/7, 0, 0)", "equivalent_wavevectors": 4, "frequency_cm-1": 17, "speed_km_per_s": 2.4, "lifetime_ps": 360, "percent_of_heat": 2.3}], "heat_capacity_weighted_anharmonic_linewidth_percent_of_frequency": 0.87, "cubic_forces_at_classical_thermal_displacements_percent_of_harmonic": 14, "four_phonon_percent_of_heat_carrying_phonons_scattering": 2, "tunnelling_percent_of_conductivity": 2}, "structure": {"cell": {"a": 6.639, "c": 6.411}, "sites": [["Sn", "4a", 0, 0, 0], ["Mo", "4a", 0, 0, 0.5002], ["O", "8b", 0, 0.1931, 0.2509], ["O", "8b", 0, 0.1977, 0.7454]], "relaxed_in": "r²SCAN", "starting_structure": "a calculated one, made by putting other elements into a structure from the Materials Project or the Crystallography Open Database and relaxing it with the learned potential PET-OMat"}, "ground_state": {"method": "r²SCAN", "program": "dft", "energy_above_hull_meV_per_atom": 72, "magnetic_order": "ferromagnetic"}, "notes_on_the_results": {"notes": ["The conductivity would be 2% higher without four-phonon scattering, and 1% higher in the relaxation-time approximation.", "Our own correction for the longest sound waves, which phono3py's mesh samples poorly, gives 12% of the conductivity.", "Tunnelling isn't calculated again for the mean values without four-phonon scattering, with one isotope of each element and in grains, but is held at 0.48 W/(m K).", "By the fitted force constants, the lowest optical mode at Γ is 125 cm⁻¹, moving the atoms mostly perpendicular to c, with 44% of its kinetic energy on Sn, 34% on Mo and 22% on O (14% on O2); and the lowest mode of the waves that double the cell, at the zone-boundary point q = (0, 0, 1), is 83 cm⁻¹, moving the atoms mostly perpendicular to c, with 59% of its kinetic energy on Sn, 31% on Mo and 10% on O.", "A separate calculation of its harmonic spectrum, by frozen waves, found no imaginary mode at its own wavevectors."]}, "run_times": {"this_property": ["Drawing of randomly displaced supercells: 2 s on 4 vCPUs (AMD EPYC).", "r²SCAN single point, 122 runs (spin-polarised): from 26 s (36 atoms, 45 k-points) to 2.3 min (60 atoms, 72 k-points) on 16 vCPUs (AMD EPYC), summing to 1.9 h.", "phono3py and FourPhonon, phonon Boltzmann transport with three-phonon scattering and randomly sampled four-phonon processes, after a fit of force constants to given forces (12 atoms, 686 three-phonon q-points): 3.5 min on 16 vCPUs (AMD EPYC).", "Together these used 31 vCPU-hours."]}}